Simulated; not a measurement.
{"material": "amorphous SiO₂/largely crystalline HfO₂ with an oxide layer of Ta, at 10.9×10¹⁴ cations/cm²", "family": "thinner and thicker dipole layers between amorphous silica and largely crystalline hafnia", "design": {"dopant": "Ta", "codopant": null, "share": 50, "cations": 12}, "added_cations_1e14_per_cm2": {"Ta": 10.88}, "method": "Learned potentials made this structure. NEP89 quenched the two films, and PET-MAD relaxed them, and then, with every mass set to 25 u, melted the middle of the stack at 5000 K, held it at 3200 K for 4.5 ps, cooled it to 1400 K in 9 ps and then to 100 K, and relaxed it. r²SCAN at 500 eV (PAW, Γ point, dipole correction) then relaxed it for up to 12 steps, towards 0.12 eV/Å. Atoms tagged 0 stayed where the potentials put them, and those tagged 2 moved as one body. The undoped stacks' and crystalline oxides' values were calculated beforehand in the DFT code, with the same PAW files. A threshold shift is the vacuum step of a blank, which is the same stack with a layer of HfO₂, less this stack's. The blank's layer has as many cations as this one. What HSE06 adds to the blank is taken from a blank with eight. No cell was tested for whether bonds still join the silica to the hafnia.", "check_against_measurements": "At this dose the method failed its check. With La, Al and Y, mean shifts from the blank were 0.37 V off, where predicting no shift gives 0.29, though the three came out in the measured order. From the stack with no layer, which wasn't the check's zero, they were 0.20 V off. The measured values were interpolated or scaled from other doses, and the other elements and quantities are unchecked at this one. Measured with Ta alone, in other stacks: about +0.1 V from a cap of unknown dose (Sato et al., VLSI Symposium 2008).", "limits": "There is no silicon channel, gate metal or fixed charge, and the layer was put at the interface by hand. The potentials have no explicit long-range electrostatics. PET-MAD's energies favour large dipoles more than r²SCAN's do, so it probably exaggerates differences between layers. The slab's free faces can set its gap. The melt's height is fixed by an assumed volume for each oxide, which the added thickness mostly repeats.", "note": "This is one small glass. Its step scatters from glass to glass by 0.6 to 1.2 V, depending on the layer, so only the mean of many is a prediction. A state's shares are as the DFT code divides it among the atoms, and another division would give other shares.", "zero_of_the_shifts": "The blank only adds HfO₂ to HfO₂, which should shift nothing, yet its vacuum step lies 0.41 ± 0.05 V from that of the stack with no layer, for an unknown cause. So the zero of these shifts is unsure by about that much, and those from the blank were mostly more negative than the measured ones. This layer's mean shift is negative from the blank and positive from the stack with no layer, so the calculation doesn't show which way it moves a threshold.", "threshold_shift_of_all_cells_V": {"mean": -0.365, "standard_error": 0.061, "cells": 128, "mean_from_the_stack_with_no_layer": 0.045}, "r2SCAN": {"vacuum_step_hafnia_less_silica_eV": -1.617, "slab_gap_eV": 3.807, "highest_filled_state_shares": {"O": 0.94, "Si": 0.0, "Hf": 0.04, "Ta": 0.02}, "lowest_empty_state_shares": {"O": 0.34, "Si": 0.0, "Hf": 0.09, "Ta": 0.58}, "threshold_shift_V": 0.381, "largest_force_left_eV_per_angstrom": 0.08, "dopants": {"Ta": {"effective_coordination_number": 5.21, "oxygen_bond_angstrom": 1.951, "share_of_its_oxygens_on_Si": 0.13, "share_of_its_oxygens_on_Hf": 0.57}}, "Si_O_Si_bridges": 45, "oxygens_on_one_Si": 6, "O_O_bonds": 0}, "structure_from_the_learned_potentials": {"cell_angstrom": [10.5, 10.5, 31.0], "elements": "O Si O O Si Si O O O O O Si O Si O Si O O Si O O O O Si Si O Si O Si O Si O O O Si Si O O Si O O O Si O Si O Si Si Si O O O Si Si O O O Si O O O O O O O Si O O O O O O O O O Hf Hf O O O O O O O O Hf O O O O O O O Hf O O O O O O Hf Hf O O O O Hf O Hf Hf O O O Hf Hf O O O O Hf O O O Hf O Hf O O O Hf Hf Hf O Hf O Hf O Hf Hf Hf Hf O O Hf O O O O Ta O Ta Ta O O Ta O Ta O O O Ta O O O Ta O O O O O O O O O O O Ta O O Ta Ta Ta O O Ta O", "tags": "100000110010011000101101101111001010101110010001001100001110001000001010212211122222122112221212211112211111122111121221112122222222221111221111111111111111111111111111111111111111111111", "positions_angstrom": [[8.544, 9.29, 9.442], [5.124, 1.172, 6.067], [5.323, 3.706, 8.405], [8.865, 1.651, 5.77], [7.66, 2.62, 6.288], [10.136, 1.412, 6.74], [7.679, 2.319, 12.398], [3.477, 0.488, 10.325], [8.237, 4.099, 6.036], [4.528, 6.225, 8.411], [10.057, 8.866, 11.843], [8.641, 9.618, 7.896], [7.549, 8.554, 5.045], [2.979, 0.999, 11.799], [2.925, 2.623, 11.781], [0.167, 6.698, 8.431], [8.772, 8.165, 7.194], [3.753, 8.69, 8.872], [2.795, 9.92, 9.298], [9.89, 0.076, 7.618], [9.6, 4.249, 10.046], [6.18, 8.503, 13.954], [0.75, 8.021, 7.634], [9.12, 7.628, 12.362], [1.078, 9.392, 11.807], [2.434, 0.303, 7.93], [7.329, 8.929, 10.45], [8.868, 7.789, 13.942], [2.145, 3.565, 10.701], [3.223, 4.24, 9.715], [5.025, 7.752, 8.455], [9.002, 6.321, 5.226], [6.296, 1.979, 10.147], [10.246, 2.674, 7.768], [6.872, 2.351, 13.841], [6.013, 2.256, 8.601], [8.978, 1.723, 10.142], [3.163, 4.462, 7.007], [10.038, 2.781, 9.445], [1.283, 4.778, 11.368], [7.176, 10.379, 11.211], [3.552, 1.296, 5.686], [1.809, 5.321, 6.705], [8.502, 6.528, 16.506], [9.44, 5.14, 6.254], [1.423, 5.681, 8.258], [2.34, 0.419, 6.32], [10.354, 5.411, 10.923], [8.935, 7.883, 5.586], [7.305, 10.165, 7.172], [1.655, 9.192, 10.271], [5.532, 3.316, 13.753], [4.047, 4.688, 8.399], [1.264, 8.144, 6.085], [5.156, 1.198, 7.704], [0.493, 4.634, 5.985], [6.137, 8.229, 9.575], [7.59, 1.465, 11.005], [1.453, 0.459, 12.093], [9.471, 5.82, 7.732], [0.996, 1.225, 5.915], [10.416, 8.448, 5.182], [9.636, 6.08, 12.203], [2.024, 6.709, 5.839], [6.22, 2.295, 5.576], [6.49, 9.203, 6.124], [7.465, 2.416, 7.893], [5.609, 8.139, 6.979], [10.421, 6.776, 9.998], [2.268, 9.375, 5.798], [1.072, 2.578, 9.959], [5.518, 10.246, 5.389], [4.39, 4.935, 25.905], [1.449, 8.764, 18.688], [6.874, 10.184, 24.138], [8.349, 3.184, 25.524], [9.01, 3.031, 21.843], [5.65, 8.073, 22.355], [6.061, 0.047, 18.312], [1.624, 3.181, 24.139], [4.392, 8.433, 25.902], [6.872, 3.185, 24.142], [9.597, 3.192, 23.937], [4.392, 1.434, 25.902], [0.138, 10.188, 20.362], [5.76, 4.935, 24.432], [4.35, 10.186, 23.945], [3.948, 2.104, 17.611], [4.11, 8.501, 17.664], [1.625, 6.68, 24.141], [1.95, 1.429, 25.952], [9.644, 1.436, 25.891], [5.466, 6.779, 20.306], [0.511, 4.931, 24.424], [7.201, 3.102, 20.708], [7.204, 8.435, 25.953], [1.949, 4.928, 25.954], [2.984, 4.848, 21.784], [2.54, 6.858, 20.346], [5.468, 1.501, 22.37], [9.027, 6.591, 18.445], [0.514, 8.43, 24.421], [4.346, 6.686, 23.946], [5.501, 4.911, 22.225], [0.33, 8.476, 22.269], [5.493, 9.832, 20.67], [6.532, 1.206, 20.202], [4.859, 4.153, 19.708], [6.705, 5.029, 20.464], [0.515, 1.43, 24.421], [7.205, 1.433, 25.952], [8.248, 4.924, 21.992], [8.071, 1.229, 21.866], [9.36, 6.669, 21.906], [1.274, 1.453, 20.582], [1.95, 8.432, 25.952], [10.321, 3.014, 20.237], [6.874, 6.684, 24.142], [1.627, 10.181, 24.136], [1.355, 5.234, 20.525], [3.588, 5.66, 17.652], [0.06, 7.013, 20.285], [9.643, 4.936, 25.898], [9.271, 10.147, 21.826], [9.645, 8.432, 25.893], [8.35, 6.682, 25.525], [4.345, 3.189, 23.947], [9.597, 6.685, 23.937], [7.203, 4.934, 25.955], [3.095, 3.18, 25.531], [8.351, 10.182, 25.522], [5.762, 1.433, 24.43], [9.6, 10.184, 23.937], [3.097, 10.18, 25.528], [3.07, 8.595, 21.942], [4.266, 3.188, 21.673], [7.638, 4.899, 18.489], [4.096, 6.693, 21.822], [3.096, 6.68, 25.531], [5.763, 8.434, 24.43], [3.989, 0.055, 21.809], [0.099, 1.422, 22.273], [0.296, 5.088, 22.206], [4.083, 0.074, 17.612], [7.899, 9.964, 20.088], [7.084, 8.003, 18.678], [9.451, 3.278, 17.069], [0.091, 9.451, 15.815], [1.552, 8.58, 20.602], [7.754, 7.801, 11.51], [3.891, 7.112, 16.469], [5.153, 10.01, 14.199], [3.952, 0.311, 12.916], [5.62, 4.074, 16.697], [0.368, 9.983, 17.645], [2.239, 3.521, 19.577], [3.699, 3.816, 18.193], [7.558, 2.928, 15.222], [1.892, 7.277, 15.969], [2.22, 10.22, 16.607], [0.484, 3.284, 18.107], [9.514, 8.53, 18.101], [0.968, 1.358, 18.436], [2.591, 10.33, 20.29], [7.464, 7.404, 15.155], [6.528, 0.789, 13.986], [5.735, 6.776, 16.119], [1.918, 3.7, 17.071], [7.114, 2.204, 18.344], [6.932, 5.77, 14.168], [1.652, 8.674, 13.185], [0.11, 5.135, 18.703], [9.16, 0.417, 17.706], [8.17, 8.411, 22.053], [3.867, 5.646, 14.817], [7.429, 9.1, 16.157], [6.705, 8.329, 20.688], [4.57, 1.646, 20.201], [8.037, 6.642, 20.325], [5.48, 4.846, 14.909], [7.505, 3.458, 17.163], [1.79, 8.868, 15.095], [2.751, 1.792, 21.977], [4.876, 0.255, 15.885], [7.716, 9.652, 17.897], [3.737, 8.685, 14.957]]}, "structure_after_r2SCAN": {"cell_angstrom": [10.5, 10.5, 31.0], "elements": "O Si O O Si Si O O O O O Si O Si O Si O O Si O O O O Si Si O Si O Si O Si O O O Si Si O O Si O O O Si O Si O Si Si Si O O O Si Si O O O Si O O O O O O O Si O O O O O O O O O Hf Hf O O O O O O O O Hf O O O O O O O Hf O O O O O O Hf Hf O O O O Hf O Hf Hf O O O Hf Hf O O O O Hf O O O Hf O Hf O O O Hf Hf Hf O Hf O Hf O Hf Hf Hf Hf O O Hf O O O O Ta O Ta Ta O O Ta O Ta O O O Ta O O O Ta O O O O O O O O O O O Ta O O Ta Ta Ta O O Ta O", "tags": "100000110010011000101101101111001010101110010001001100001110001000001010212211122222122112221212211112211111122111121221112122222222221111221111111111111111111111111111111111111111111111", "positions_angstrom": [[8.55, 9.272, 9.434], [5.124, 1.172, 6.067], [5.323, 3.706, 8.405], [8.865, 1.651, 5.77], [7.66, 2.62, 6.288], [10.136, 1.412, 6.74], [7.719, 2.279, 12.325], [3.459, 0.479, 10.313], [8.237, 4.099, 6.036], [4.528, 6.225, 8.411], [10.03, 8.856, 11.782], [8.641, 9.618, 7.896], [7.549, 8.554, 5.045], [2.94, 0.976, 11.779], [2.902, 2.599, 11.786], [0.167, 6.698, 8.431], [8.772, 8.165, 7.194], [3.753, 8.69, 8.872], [2.792, 9.916, 9.274], [9.89, 0.076, 7.618], [9.599, 4.219, 10.043], [6.153, 8.416, 13.765], [0.75, 8.021, 7.634], [9.129, 7.594, 12.293], [1.053, 9.366, 11.72], [2.434, 0.303, 7.93], [7.333, 8.894, 10.427], [8.867, 7.77, 13.867], [2.148, 3.546, 10.693], [3.226, 4.223, 9.712], [5.025, 7.752, 8.455], [9.002, 6.321, 5.226], [6.301, 1.936, 10.133], [10.246, 2.674, 7.768], [6.839, 2.297, 13.706], [6.013, 2.256, 8.601], [8.996, 1.674, 10.093], [3.163, 4.462, 7.007], [10.048, 2.759, 9.434], [1.29, 4.761, 11.355], [7.186, 10.338, 11.194], [3.552, 1.296, 5.686], [1.809, 5.321, 6.705], [8.455, 6.414, 16.314], [9.44, 5.14, 6.254], [1.423, 5.681, 8.258], [2.34, 0.419, 6.32], [10.361, 5.383, 10.908], [8.935, 7.883, 5.586], [7.305, 10.165, 7.172], [1.614, 9.198, 10.188], [5.495, 3.24, 13.58], [4.047, 4.688, 8.399], [1.264, 8.144, 6.085], [5.156, 1.198, 7.704], [0.493, 4.634, 5.985], [6.127, 8.217, 9.571], [7.612, 1.412, 10.952], [1.416, 0.426, 12.06], [9.471, 5.82, 7.732], [0.996, 1.225, 5.915], [10.416, 8.448, 5.182], [9.649, 6.045, 12.19], [2.024, 6.709, 5.839], [6.22, 2.295, 5.576], [6.49, 9.203, 6.124], [7.465, 2.416, 7.893], [5.609, 8.139, 6.979], [10.423, 6.757, 9.997], [2.268, 9.375, 5.798], [1.081, 2.558, 9.947], [5.518, 10.246, 5.389], [4.333, 4.825, 25.669], [1.409, 8.653, 18.465], [6.817, 10.074, 23.902], [8.292, 3.074, 25.289], [8.969, 2.927, 21.61], [5.603, 7.96, 22.125], [6.026, -0.044, 18.135], [1.567, 3.071, 23.903], [4.335, 8.323, 25.666], [6.814, 3.075, 23.906], [9.54, 3.083, 23.701], [4.335, 1.324, 25.666], [0.106, 10.082, 20.121], [5.702, 4.825, 24.196], [4.292, 10.076, 23.709], [3.894, 1.993, 17.38], [4.065, 8.4, 17.544], [1.567, 6.571, 23.905], [1.893, 1.319, 25.716], [9.587, 1.326, 25.655], [5.431, 6.665, 20.085], [0.454, 4.821, 24.188], [7.172, 2.999, 20.491], [7.147, 8.325, 25.717], [1.892, 4.819, 25.718], [2.938, 4.739, 21.549], [2.511, 6.751, 20.121], [5.419, 1.399, 22.13], [9.001, 6.499, 18.234], [0.457, 8.32, 24.186], [4.289, 6.576, 23.711], [5.448, 4.805, 22.002], [0.29, 8.377, 22.035], [5.469, 9.735, 20.465], [6.498, 1.108, 19.999], [4.822, 4.034, 19.501], [6.665, 4.926, 20.252], [0.457, 1.32, 24.185], [7.148, 1.323, 25.716], [8.201, 4.822, 21.772], [8.029, 1.121, 21.662], [9.327, 6.556, 21.672], [1.235, 1.349, 20.35], [1.893, 8.322, 25.717], [10.275, 2.894, 19.99], [6.816, 6.574, 23.907], [1.57, 10.072, 23.9], [1.331, 5.128, 20.29], [3.545, 5.579, 17.489], [0.038, 6.91, 20.061], [9.586, 4.826, 25.662], [9.232, 10.045, 21.59], [9.587, 8.322, 25.657], [8.293, 6.572, 25.29], [4.287, 3.079, 23.711], [9.54, 6.575, 23.701], [7.145, 4.824, 25.719], [3.038, 3.07, 25.295], [8.294, 10.072, 25.287], [5.704, 1.323, 24.195], [9.543, 10.075, 23.701], [3.04, 10.07, 25.292], [3.028, 8.492, 21.706], [4.211, 3.077, 21.434], [7.604, 4.806, 18.302], [4.058, 6.574, 21.586], [3.039, 6.57, 25.295], [5.705, 8.324, 24.194], [3.947, -0.056, 21.575], [0.054, 1.313, 22.036], [0.247, 4.97, 21.962], [4.039, -0.016, 17.502], [7.874, 9.865, 19.875], [7.02, 7.913, 18.477], [9.418, 3.175, 16.864], [0.075, 9.34, 15.624], [1.516, 8.468, 20.377], [7.766, 7.732, 11.442], [3.861, 7.042, 16.321], [5.151, 9.931, 14.09], [3.903, 0.272, 12.887], [5.549, 3.971, 16.536], [0.336, 9.885, 17.442], [2.201, 3.413, 19.346], [3.688, 3.72, 17.948], [7.52, 2.913, 15.054], [1.88, 7.195, 15.823], [2.201, 10.124, 16.426], [0.459, 3.19, 17.884], [9.459, 8.434, 17.908], [0.944, 1.257, 18.209], [2.564, 10.226, 20.046], [7.412, 7.305, 14.974], [6.499, 0.739, 13.879], [5.697, 6.666, 15.957], [1.902, 3.615, 16.856], [7.098, 2.099, 18.14], [6.88, 5.708, 13.96], [1.675, 8.574, 13.021], [0.072, 5.034, 18.486], [9.126, 0.317, 17.478], [8.134, 8.302, 21.833], [3.83, 5.559, 14.636], [7.362, 9.008, 15.971], [6.676, 8.226, 20.467], [4.526, 1.526, 19.958], [8.006, 6.543, 20.107], [5.437, 4.774, 14.736], [7.477, 3.382, 16.987], [1.792, 8.78, 14.933], [2.709, 1.677, 21.741], [4.876, 0.104, 15.792], [7.677, 9.565, 17.699], [3.741, 8.567, 14.816]]}, "run_times": ["melt and quench of 2 cells with the learned potential PET-MAD, 64 runs (186 atoms): 2,757 to 5,511 s each on 4 vCPUs (AMD EPYC, Intel Xeon).", "r²SCAN relaxation, 128 runs (186 atoms): 140 to 1,916 s each on 16 vCPUs (AMD EPYC, Intel Xeon).", "HSE06 single point, 4 runs (186 atoms): 699 to 1,373 s each on 16 vCPUs (AMD EPYC, Intel Xeon)."]}